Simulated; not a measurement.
{"formula": "ThAsTe", "space_group": "P4/nmm", "property": "Bader charges", "method": {"name": "r²SCAN+rVV10, with Bader's analysis of the density", "program": "our DFT code", "known_error": "In our tests on over 100 crystals, our DFT code's and VASP's mean charges of an element differed by 0.01 e in the median, and by about 0.3 e at most, in perchlorates, where our DFT code's match a calculation with all the electrons."}, "notes": ["A Bader charge is not an oxidation state: in a salt it's usually smaller, and in an alloy it also counts how the atoms share the space.", "Our own script averages the atoms' charges, and gives any maximum of the density on a bond between two like atoms of a non-metal or metalloid to those atoms.", "Electrons between the atoms, as in an electride, count as an atom's unless the density has a maximum there.", "The values leave out spin–orbit coupling.", "The remaining notes are on the crystal's structure and ground state.", "A real form can lie above another if it is made at high pressure or temperature. DFT can also misrank two forms, as r²SCAN puts rutile above anatase, and hcp Co above bcc."], "structure": {"origin_choice": 2, "cell": {"a": 4.309, "c": 8.829}, "sites": [["Th", "2c", 0.25, 0.25, 0.2415], ["As", "2a", 0.75, 0.25, 0], ["Te", "2c", 0.25, 0.25, 0.6282]], "relaxed_in": "r²SCAN+rVV10", "starting_structure": "a calculated one from the Materials Project"}, "values": {"mean_charges_e": {"Th": 1.95, "As": -0.88, "Te": -1.07}, "mean_basin_volumes_Å3": {"Th": 22.2, "As": 24.5, "Te": 35.2}}, "ground_state": {"method": "r²SCAN+rVV10", "program": "our DFT code", "energy_above_hull_meV_per_atom": 12, "magnetic_order": "none"}, "notes_on_the_results": {"notes": ["The remaining notes are on the crystal's structure and ground state.", "The crystal lies 12 meV per atom above another structure of this formula, one built by analogy with a form of UAsTe, in space group I4/mmm."]}, "run_times": {"this_property": ["Our DFT code, r²SCAN+rVV10 single point with Bader charges (6 atoms, 512 k-points): 19 s on 4 vCPUs (AMD EPYC)."]}}